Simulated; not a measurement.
{"formula": "Ag3Br2Cl4", "space_group": "C2/m", "property": "relaxed structure and formation energy", "method": {"name": "r²SCAN+rVV10", "program": "dft", "known_error": "On layered crystals in our tests, it missed measured formation enthalpies by 0.08 eV per atom and volumes by 1.9% on average. Its competing phases and elements may have used any of our builds. Put on one zero, their energies agreed within 0.13 meV per atom in nine of ten, but about one magnetic run in fifty ended in another state."}, "notes": ["A learned potential took the relaxation's first steps, and DFT finished it. No distortion of lower symmetry was looked for, except any that an order of spins or orbitals brings, so the crystal may be unstable against one.", "The hull is built from a list of measured and predicted phases of these elements, in the same method. Most of those were relaxed by a learned potential and then loosely by DFT, which in a few left the potential's cell as it was.", "In our tests the cohesive energies of 22 transition metals missed by 0.4 eV per atom on average, and a compound carries its elements' errors in proportion.", "A label such as Ag1 counts that element's sites, in the structure's order.", "The formation energy is relative to fcc Ag, solid Br₂ and Cl₂ molecules.", "Our list of phases has no other structure of this formula, so none was compared.", "Its gap is called direct or indirect in the zone of the magnetic cell, which is twice as large as the crystal's primitive cell and folds its bands.", "Without a U, the gap in r²SCAN+rVV10 of a compound with moments on an open d shell can be several times too narrow.", "r²SCAN+rVV10 can choose the wrong magnetic order, or give one to a crystal that really has none."], "values": {"formation_energy_eV_per_atom": -0.419, "energy_above_hull_meV_per_atom": 95, "cohesive_energy_eV_per_atom": 2.39, "band_gap_eV": 0.24, "gap_is_direct": false, "least_direct_gap_eV": 0.5, "density_g_per_cm3": 4.57, "volume_Å3_per_atom": 25.22, "magnetic_order": "antiferromagnetic", "kind_of_order_is_decided_in_this_method": true, "net_moment_μB_per_formula_unit": 0.0, "dimensions_of_bonding": 2, "is_polar": false, "nearest_neighbours_Å": {"Br–Br": 2.35, "Ag–Cl": 2.43}, "neighbours": {"Ag1": "4 Cl at 2.46 Å and 2 Br at 3.35 Å [AgCl₄Br₂ octahedron, uneven bonds]", "Ag2": "4 Cl (2 at 2.43 and 2 at 3.03 Å, the nearest two 180° apart), 2 Ag at 3.42 Å and 2 Br at 3.43 Å [2 more Br at 3.79 Å]", "Br": "1 Br at 2.35 Å and 3 Ag (1 at 3.35 and 2 at 3.43 Å)", "Cl": "3 Ag (1 at 2.43, 1 at 2.46 and 1 at 3.03 Å, the nearest two 89° apart)"}, "lowest_mixture_of_other_formulas": [{"formula": "Ag3Cl4", "space_group": "P-1", "share_of_atoms": 0.778, "formation_energy_eV_per_atom": -0.66, "structure_is_by_analogy": true}, {"formula": "Br2", "share_of_atoms": 0.222}], "energy_above_that_mixture_meV_per_atom": 95}, "structure": {"cell": {"a": 7.054, "b": 11.698, "c": 5.816, "beta": 108.95}, "sites": [["Ag", "2a", 0, 0, 0], ["Ag", "4e", 0.25, 0.25, 0], ["Br", "4i", 0.3933, 0, 0.7977], ["Cl", "8j", 0.1474, 0.1486, 0.3052]], "relaxed_in": "r²SCAN+rVV10", "before_relaxation": {"source": "a calculated one from the Alexandria database", "space_group": "C2/m", "cell": {"a": 8.151, "b": 12.079, "c": 5.656, "beta": 107.45}, "sites": [["Ag", "2a", 0, 0, 0], ["Ag", "4e", 0.25, 0.25, 0], ["Br", "4i", 0.401, 0, 0.8008], ["Cl", "8j", 0.1519, 0.1459, 0.2945]]}}, "notes_on_the_results": {"notes": ["Through its 2 Br and 4 Cl, Ag1 shares faces with 4 Ag. Through its 2 Br and 4 Cl, Ag2 shares faces with 2 Ag, edges with 2 Ag, and corners with 2 Ag (Ag–Br–Ag 117°).", "The strongest bonds, judged by their lengths, form layers and separate Br₂ groups, and the shortest contact between those is Cl–Cl at 3.28 Å. That joins two of one kind of part, and not parts of different kinds."]}, "run_times": {"relaxation_and_ground_state": ["The learned potential PET-MAD, first guess at the structure, which DFT may not use (9 atoms): 13 s on 4 vCPUs (Intel Xeon).", "r²SCAN+rVV10 single point, 2 runs (9 atoms): 13 s (96 k-points, light settings) and 18 s (36 k-points, spin-polarised) on 4 vCPUs (Intel Xeon).", "r²SCAN+rVV10 single point, 16 runs (spin-polarised, light settings): from 3 s (9 atoms, 96 k-points) to 16 s (18 atoms, 40 k-points) on 16 vCPUs, summing to 2.9 min.", "r²SCAN+rVV10 relaxation, 5 runs (spin-polarised): from 20 s (9 atoms, 480 k-points, 5 steps) to 78 s (18 atoms, 240 k-points, 5 steps) on 16 vCPUs, summing to 4.0 min.", "r²SCAN+rVV10 single point with band energies, 3 runs (18 atoms, 240 k-points, spin-polarised): from 35 s (bands at 70 k-points) to 73 s (bands at 103 k-points) on 16 vCPUs (Intel Xeon), summing to 2.8 min.", "Together these used 2.6 vCPU-hours."]}}